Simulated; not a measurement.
{"formula": "C14H11LiO4", "space_group": "P-1", "property": "refractive index and optical absorption", "method": {"name": "r²SCAN+rVV10 by independent particles, moved to HSE06's gap, without excitons, local fields, phonons or spin–orbit coupling", "program": "dft", "known_error": "In our tests on 54 crystals with direct gaps over 1.2 eV, it missed the refractive index measured below the gap by 3% on average, while Abbe numbers were about a quarter too high, and absorption near the edge was often only half the measured."}, "notes": ["Local fields would lower the index and the absorption most for light polarised perpendicular to its chains.", "Coordinates of k are in the reciprocal axes of the conventional cell.", "The remaining notes are on the crystal's structure and ground state.", "The gap in r²SCAN+rVV10 is typically 20 to 30% too narrow, by our tests."], "values": {"refractive_index_at_long_wavelengths": 1.76, "electronic_permittivity": 3.09, "refractive_index_at_589_nm": 1.81, "refractive_index_at_589_nm_by_polarisation": {"at 38° from b": 1.49, "at 38° from a": 1.92, "at 52° from c": 1.98}, "birefringence_at_long_wavelengths": 0.433, "birefringence_at_589_nm": 0.49, "abbe_number": 21, "onset_of_direct_absorption_at_1_per_μm_eV": 4.47, "onset_above_band_gap_eV": 0.03, "onset_of_direct_absorption_at_10_per_μm_eV": 4.68, "direct_absorption_at_589_nm_per_μm": 0, "efficiency_of_an_ideal_solar_cell_0.5_μm_thick_by_direct_absorption_percent": 0.0}, "structure": {"cell": {"a": 5.359, "b": 8.265, "c": 13.14, "alpha": 95.68, "beta": 94.6, "gamma": 95.04}, "sites": [["Li", "2i", 0.2034, 0.0586, 0.0614], ["H", "2i", 0.0467, 0.1635, 0.6307], ["H", "2i", 0.0278, 0.444, 0.9216], ["H", "2i", 0.079, 0.2206, 0.2246], ["H", "2i", 0.1387, 0.3697, 0.3989], ["H", "2i", 0.1622, 0.7743, 0.2094], ["H", "2i", 0.185, 0.6673, 0.4798], ["H", "2i", 0.3712, -0.0054, 0.2929], ["H", "2i", 0.3631, 0.4583, 0.2624], ["H", "2i", 0.4161, 0.7665, 0.0404], ["H", "2i", 0.444, 0.3235, 0.6035], ["H", "2i", 0.4291, 0.1423, 0.4672], ["C", "2i", 0.0118, 0.2948, 0.7778], ["C", "2i", 0.0292, 0.7131, 0.6241], ["C", "2i", 0.0615, 0.7977, 0.7218], ["C", "2i", 0.1288, 0.2608, 0.6884], ["C", "2i", 0.1194, 0.4173, 0.8523], ["C", "2i", 0.2119, 0.7338, 0.5559], ["C", "2i", 0.278, 0.9035, 0.7519], ["C", "2i", 0.3164, 0.9948, 0.857], ["C", "2i", 0.3533, 0.3498, 0.6732], ["C", "2i", 0.3451, 0.5057, 0.8374], ["C", "2i", 0.4277, 0.8398, 0.5855], ["C", "2i", 0.4618, 0.4717, 0.7476], ["C", "2i", 0.461, 0.9234, 0.6832], ["C", "2i", 0.4616, 0.6394, 0.9138], ["O", "2i", 0.1379, 0.9928, 0.9135], ["O", "2i", 0.3388, 0.6643, 0.9958], ["O", "2i", 0.344, 0.2774, 0.0992], ["O", "2i", 0.4673, 0.931, 0.115]], "relaxed_in": "r²SCAN+rVV10", "starting_structure": "a measured one from the Crystallography Open Database"}, "ground_state": {"method": "r²SCAN+rVV10", "program": "dft", "energy_above_hull_meV_per_atom": 153, "magnetic_order": "none"}, "notes_on_the_results": {"notes": ["Every transition is moved up by 0.76 eV, which makes the least direct gap 4.47 eV, as in HSE06. The band gap in HSE06 is 4.44 eV, and without phonons nothing is absorbed between the two.", "The transition across r²SCAN+rVV10's least direct gap, at the zone-boundary point k = (0.5, 0, 0), is weak: its Kane energy 2|p|²/m is 0.66 eV, as a mean over polarisations. That is summed over the 2 transitions within about 0.03 eV of the lowest. The first transition at that point whose mean Kane energy is 1 eV or more lies 0.47 eV higher.", "Some polarisation reaches 1 per μm at 4.47 eV, and at 4.79 eV all of them do, a spread of 0.32 eV. The first polarisation lies at 45° from a and the last at 44° from b, 84° apart.", "Up to 11 eV, the mean ε₂, smoothed, has peaks of 3.9 at 5.0 eV, 4.8 at 6.1 eV and 1.1 at 7.9 eV.", "The onsets share the error of HSE06's gap. In our tests on crystals other than halides to which it gave 4 to 6 eV, HSE06 missed 14 measured band gaps by 0.4 eV on average, nearly always too narrow, and 28 edges of absorption by as much, either way.", "The remaining notes are on the crystal's structure and ground state.", "Its volume ends 5% smaller than in the measured structure from which it began. The calculation leaves out thermal and zero-point expansion."]}, "run_times": {"this_property": ["HSE06 single point with band energies (60 atoms, 12 k-points, bands at 7 k-points): 65 s on 16 vCPUs (AMD EPYC).", "r²SCAN+rVV10 single point with independent-particle optics, 2 runs (60 atoms, 32 k-points): 30 s (1 k-point for the optics, 90 empty bands) and 6.0 min (142 empty bands) on 16 vCPUs (AMD EPYC).", "Together these used 2.0 vCPU-hours."]}}